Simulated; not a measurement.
{"formula": "K2S", "space_group": "Fm-3m", "property": "the cohesive energy", "method": {"name": "diffusion Monte Carlo on cohesion, starting from the crystal as relaxed in r²SCAN+rVV10", "program": "QMCPACK 4.4.0; Quantum ESPRESSO 7.5", "as_run": ["QMCPACK calculated the energy by diffusion Monte Carlo, with the nodes of LDA's orbitals, for the structure that r²SCAN+rVV10 relaxed, and moved no atom."], "by_quantity": ["cohesive energy: diffusion Monte Carlo"], "in_general": "Fixed-node diffusion Monte Carlo on LDA's orbitals with ccECP pseudopotentials, extrapolated from two supercells and two time steps, without vibrations or spin–orbit coupling. In our tests this set-up missed twelve simple crystals' measurements without zero-point energy (Goldzak et al., 2022) by 0.05 eV per atom on average and 0.12 at most. r²SCAN's average was 0.06. This set-up missed some compounds of Ti or later groups' metals by up to 0.8. Quantum ESPRESSO gives the crystal's orbitals and size corrections, and QMCPACK its energy. The free atoms are QMCPACK's on PySCF's orbitals, or PySCF's alone for H, Li, Be, Na and Mg. Our own scripts extrapolate the energies.", "caveats": ["The error is that of the walks' statistics and of the extrapolation from two supercells to an endless crystal, with an allowance for the fixed nodes and the pseudopotentials. That allowance, 0.06 eV per atom, mostly cancels between two forms of one formula. But a run scatters by about 0.02, or about its statistical error where that is larger, and such scatter doesn't cancel."]}, "notes": ["QMCPACK calculated the energy by diffusion Monte Carlo, with the nodes of LDA's orbitals, for the structure that r²SCAN+rVV10 relaxed, and moved no atom.", "The error is that of the walks' statistics and of the extrapolation from two supercells to an endless crystal, with an allowance for the fixed nodes and the pseudopotentials. That allowance, 0.06 eV per atom, mostly cancels between two forms of one formula. But a run scatters by about 0.02, or about its statistical error where that is larger, and such scatter doesn't cancel. The statistical error is a chosen aim, which longer walks would lower."], "values": {"cohesive_energy_by_diffusion_Monte_Carlo_in_eV_per_atom": 2.88, "correction_by_diffusion_Monte_Carlo_to_the_cohesive_energy_in_eV_per_atom": -0.03}, "structure": {"cell": {"a": 7.358}, "sites": [["K", "8c", 0.25, 0.25, 0.25], ["S", "4a", 0, 0, 0]], "relaxed_in": "r²SCAN+rVV10", "starting_structure": "a measured one from the Crystallography Open Database"}, "notes_on_the_results": {"notes": ["Cohesive energy by diffusion Monte Carlo: 2.88 ± 0.09 eV per atom, from free atoms with the same pseudopotentials, without zero-point motion.", "r²SCAN+rVV10 itself gives 2.91 eV per atom, so the correction by diffusion Monte Carlo is −0.03 ± 0.09.", "The walks were in supercells of 9 and 36 atoms at a time step of 0.025 Ha⁻¹, and in the smaller at 0.05 too. Their cohesive energies were first corrected in LDA, by −0.011 and +0.004 eV per atom for their k-points, and by −0.539 and −0.135 for their size, after Kwee, Zhang and Krakauer (2008). The extrapolation to an endless crystal then changes the larger's by +0.050, and that to no time step by −0.003. The walks' statistics alone give an error of 0.022."], "on_the_method": {"uncertainty_of_the_calculation": {"cohesive energy": "0.09 eV per atom"}}}, "run_times": {"this_calculation": ["Quantum ESPRESSO, LDA ground states without and with the KZK finite-size correction (3 atoms, 6×6×6 k-mesh, 220 Ry cutoff): 47 s on 16 vCPUs (AMD EPYC)."]}}